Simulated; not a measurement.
{"defect": "a vacancy of O", "passivant": "H and F", "place": "0.3 Å into the amorphous HfO₂ from interface 1, amorphous HfO₂ under amorphous SiO₂", "stack": "amorphous HfO₂ on amorphous SiO₂", "series": ["the passivants of one O vacancy (at O71, a vacancy of O) in a stack of amorphous HfO₂ on amorphous SiO₂, by the passivant"], "model": "The clean cell has 225 atoms and is 11.0 × 11.0 Å in the plane. It repeats 12 Å of amorphous HfO₂ and 12 Å of amorphous SiO₂, with no vacuum. The periodic stack has 12 Å of amorphous HfO₂ and 12 Å of amorphous SiO₂, with two abrupt interfaces and no hydrogen. Both glasses were melted and quenched together, with walls to keep their cations from mixing, on the learned potential NEP89, and then annealed on the learned potential PET-MAD, while a restraint kept the layers from polarising along the normal. This one was chosen from 12 that r²SCAN relaxed, by their energies, gaps, built-in fields and odd coordinations. r²SCAN aged it by keeping whichever of 441 local disturbances lowered it, and relaxed its atoms and its period at a fixed area. It is one model of many possible local structures.", "method": "Plane-wave PAW DFT in our DFT code, with waves that fade out about a cutoff of 510 eV and end at 561, the one k-point (¼, ¼, ¼) and 0.01 eV of Gaussian smearing. The meta-GGA r²SCAN and the screened hybrid HSE06 each relaxed all the atoms, at a fixed lattice. The learned potential PET-MAD, which knows no charge, relaxed 74 starts of the bare defect and 58 with the passivant, and proposed their forms. Rough neutral single points, and then the relaxed states' orbitals, suggested which charges could be stable with the Fermi level between about -0.8 and 6.6 eV on HSE06's scale below. No charge past ±4 was tried, nor past ±2 in a cell that differs from the clean one only by an O atom or an added H. r²SCAN relaxed the likeliest forms, and any that were built by rule, with the charge +2, +1, 0 or −1 when bare and +2, +1, 0, −1 or −2 with the passivant. In each charge that the bare defect or the passivated one held, it also relaxed any new form among the lowest two that another learned potential found from those forms and 32 or more distortions. For the bare and the passivated defect that search had two rounds, whose starts and forms are counted together, repeats included. The second had more and other distortions, and handed up to twice as many forms to r²SCAN. HSE06 relaxed the lowest of them, and further starts. Each charge's lowest state was then solved again with a free spin and a search for lower electronic states. A charge counts only if it stays at the defect, and its periodic images are removed by this study's own solution of Komsa and Pasquarello's model for layered dielectrics. The single points are only of the charges that HSE06 holds. So small a cell can't show a shallow level. A layer's band edges are calculated apart, in the same functional on a k-mesh, and lined up by the potential at its inner atoms. They are the bulk material's, and lack a thin layer's confinement, though a monolayer's are those of the lone sheet. A crystal's have r²SCAN's shift from spin–orbit coupling, which nothing else has, and a glass's lie in the tails of its bands. No energy has vibrations or temperature.", "known_errors": "Against 10 measured activation energies of H₂'s reaction with dangling bonds and of the H's loss, with zero-point terms, HSE06 was 0.35 eV off on average (16% of their size). That missed our marks, but beat predicting no change between like cases. The others' mean misses were: HISS 0.36 eV (17%), r²SCAN 0.39 eV (18%). At the Si and Ge of a channel, its barriers counted from H₂ in the gas were on average 0.33 eV too low (21%), and its energies to free an H atom 0.48 eV too high (18%). Some of the measured barriers count from H₂ dissolved in the oxide, which could move that first error by 0.1 eV (6%) either way. Those are all in Si, SiGe, SiC or SiO₂, and no other material's, passivant's or step's energy was checked. r²SCAN's anharmonic X–H stretches were on average 2.6% from 12 measured ones, some of them on free surfaces. That failed our check, as it did no better between like cases than predicting no change. Against 10 measured levels of dangling bonds at Si and SiC under SiO₂, HSE06 was 0.58 eV off on average (28% of the gap). That failed our check, as it did no better between like cases than predicting no change. On Si its +1/0 levels were on average 0.31 eV too low (28%), and its 0/−1 levels 0.13 eV too high (12%). On SiC those of a C adatom over a second-layer C, which may not be the measured centre, were 2.01 eV too high (62%). Against 46 measured levels of main-group defects in bulk crystals, placed in the middle of such stacks' channels, HSE06 gave a value for 43, and was 0.13 eV off on average (7% of the gap). That missed our marks, but beat predicting no change between like cases. Against 24 measured levels of transition metals placed likewise, HSE06 was 0.18 eV off on average (13% of the gap). That passed our check. Against 9 measured levels in insulators, which are less surely assigned, HSE06 gave a value for 7, and was 0.54 eV off on average (8% of the insulator's calculated gap), mostly too low. That missed our marks, but beat predicting no change between like cases. Against 36 measured valence offsets at insulators, HSE06 was 0.73 eV off on average (36% of their size), mostly too low. That missed our marks, but beat predicting no change between like cases. HSE06's isotropic hyperfine couplings were a median of 22% from 9 measured ones. That missed our marks, but beat predicting no change between like cases. This stack's HSE06 barrier for holes from amorphous HfO₂ into amorphous SiO₂, as a mean over its interfaces, is 0.37 eV (36%) under the median of 2 laboratories' measurements. A 4×4 k-mesh moved r²SCAN's formation energies of seven defects by up to 0.03 eV (about 1%) in a stack on Si that is 12 Å wide, and a Si vacancy's by 0.18 eV (about 5%) in one of 11 Å. The search for forms had one round unless the method says two, and it can miss a lower one, above all in a glass. After one round, a harder search put some charge over 0.1 eV lower in r²SCAN in 18 of 70 random defects, by 0.55 eV on average (19% of those formation energies) and up to 1.3. After two, a third round did so in 8 of 50 others, by 0.47 eV on average (23% of those formation energies) and up to 1.0. A state with fewer than two unpaired electrons had our DFT code's light search for lower electronic states, and its standard one lowered none of 180 such states. In 139 defects, VASP's r²SCAN levels on the same structures differed by 0.02 eV on average (0.8% of the first layer's HSE06 gap). In 73 cases drawn at random, a wider search from another seed found a passivated form over 0.1 eV lower in r²SCAN for 21, by up to 3.44 eV (74% of its binding energy). In 69 cases, VASP's r²SCAN binding energy on the same structures differed by 0.03 eV on average (0.5%).", "notes": ["Bare: No vacancy was annealed. An ionic glass can close up around an ionised one, so charge +2 may reach lower forms, which would raise its levels. In two bulk cells of amorphous IGZO, anneals gained 0.5 to 0.9 eV, though much of that may have been the glass's own ageing.", "With the passivant: A level within about 1 eV of an edge of amorphous HfO₂ may be that of a carrier which the glass traps by itself, beside the defect."], "conventions": "Edges, levels and orbitals count from each functional's own valence edge of amorphous HfO₂, where that layer comes nearest to the bare defect. A built-in field makes that edge vary with depth, which moves any energy that changes the charge. A binding energy is what it takes to remove the passivant, and a reaction energy is negative where passivation gives energy off. An energy at an edge or at mid-gap has the Fermi level there in amorphous HfO₂, and each defect in its lowest held charge. Atoms keep their numbers in the clean stack, added ones follow those, and z runs across the layers. Each near atom is at its periodic image nearest the defect, so a bond may cross the cell's edge. An IAO charge is an atom's charge in our DFT code's intrinsic atomic orbitals.", "band_edges_eV": {"HSE06": {"amorphous HfO₂": {"valence": 0.0, "conduction": 5.55}, "amorphous SiO₂": {"valence": -0.83, "conduction": 6.64}}, "HISS": {"amorphous HfO₂": {"valence": 0.0, "conduction": 6.36}, "amorphous SiO₂": {"valence": -0.94, "conduction": 7.61}}, "TASK": {"amorphous HfO₂": {"valence": 0.0, "conduction": 5.32}, "amorphous SiO₂": {"valence": -0.85, "conduction": 7.65}}, "r²SCAN": {"amorphous HfO₂": {"valence": 0.0, "conduction": 4.44}, "amorphous SiO₂": {"valence": -0.75, "conduction": 5.62}}}, "binding_energy_eV": {"against a free H atom and a free F atom": {"with both in charge +2": {"HSE06": 7.61, "HISS": 7.83, "r²SCAN": 7.94}, "with both in charge +1": {"HSE06": 6.95, "HISS": 6.94, "r²SCAN": 7.19}, "with both in charge 0": {"HSE06": 8.01, "HISS": 8.29, "r²SCAN": 8.48}, "at the valence edge": {"HSE06": 7.61, "HISS": 7.83, "r²SCAN": 7.94}, "at mid-gap": {"HSE06": 7.61, "HISS": 7.83, "r²SCAN": 8.16}}}, "reaction_energy_at_mid-gap_eV": {"exchanging atoms with H₂ molecules and F₂ molecules": {"HSE06": -4.57, "HISS": -4.92, "r²SCAN": -4.97}, "from HF": {"HSE06": -1.66, "HISS": -1.88, "r²SCAN": -2.15}}, "effect on the gap of amorphous HfO₂": {"bare, it has a deep level in the gap; with the passivant, it has a deep level in the gap": ["HSE06", "HISS", "TASK", "r²SCAN"]}, "lowest_held_charges_as_the_Fermi_level_rises_through_that_gap": {"passivated": {"HSE06": ["+2", "0", "−2"], "HISS": ["+2", "0", "−2"], "TASK": ["+2", "0", "−2"], "r²SCAN": ["+2", "0", "−2"]}}, "charge_transition_levels_eV": {"bare": {"+2/+1, which are never the lowest together in HSE06": {"HSE06": 3.99, "HISS": 4.53, "TASK": 3.81, "r²SCAN": 3.11}, "+2/0": {"HSE06": 3.16, "HISS": 3.73, "TASK": 2.87, "r²SCAN": 2.38}, "+1/0, which are never the lowest together in HSE06": {"HSE06": 2.33, "HISS": 2.93, "TASK": 1.93, "r²SCAN": 1.65}}, "passivated": {"+2/+1, which are never the lowest together in HSE06": {"HSE06": 4.66, "HISS": 5.42, "TASK": 4.13, "r²SCAN": 3.85}, "+2/0": {"HSE06": 2.96, "HISS": 3.5, "TASK": 2.45, "r²SCAN": 2.11}, "+1/0, which are never the lowest together in HSE06": {"HSE06": 1.27, "HISS": 1.58, "TASK": 0.77, "r²SCAN": 0.37}, "0/−1, which are never the lowest together in HSE06": {"HSE06": 5.38, "HISS": 6.07, "TASK": 4.97, "r²SCAN": 4.56}, "0/−2": {"HSE06": 4.75, "HISS": 5.43, "TASK": 4.45, "r²SCAN": 3.95}, "−1/−2, which are never the lowest together in HSE06": {"HSE06": 4.12, "HISS": 4.8, "TASK": 3.93, "r²SCAN": 3.34}}}, "agreement_of_the_functionals": {"spread_of_the_binding_energy_at_mid-gap": "0.55 eV, or 7% of HSE06's binding energy", "all_give_the_reaction_with_the_elements_one_sign": true}, "bare_at_mid-gap_in_HSE06": [{"charge": "+2", "net_spin_moment_mu_B": 0, "atoms": [{"atom": "Si131", "bonds_angstrom": {"O61": 1.587, "O83": 1.614, "O76": 1.637, "O209": 1.707}, "bond_angles_degrees": [88.8, 109.0, 111.6, 111.7, 114.9, 119.1], "iao_charge": 1.8, "iao_charge_in_the_clean_stack": 1.78}, {"atom": "Hf19", "bonds_angstrom": {"O100": 1.929, "O43": 1.95, "O47": 2.061, "O198": 2.067, "O209": 2.132}, "iao_charge": 1.58, "iao_charge_in_the_clean_stack": 1.55}, {"atom": "Hf10", "bonds_angstrom": {"O179": 1.916, "O177": 2.047, "O91": 2.052, "O215": 2.063, "O195": 2.161}, "iao_charge": 1.6, "iao_charge_in_the_clean_stack": 1.6}, {"atom": "O220", "bonds_angstrom": {"Hf17": 2.021, "Hf8": 2.079, "Hf25": 2.121}, "bond_angles_degrees": [109.6, 112.6, 122.4], "iao_charge": -0.77, "iao_charge_in_the_clean_stack": -0.79}, {"atom": "Hf11", "bonds_angstrom": {"O181": 1.987, "O84": 2.048, "O194": 2.132, "O163": 2.166, "O204": 2.167, "O65": 2.178}, "iao_charge": 1.6, "iao_charge_in_the_clean_stack": 1.6}, {"atom": "O69", "bonds_angstrom": {"Hf8": 2.096, "Hf20": 2.098, "Hf34": 2.117}, "bond_angles_degrees": [98.2, 103.2, 114.3], "iao_charge": -0.78, "iao_charge_in_the_clean_stack": -0.83}, {"atom": "Hf20", "bonds_angstrom": {"O106": 2.071, "O222": 2.094, "O69": 2.098, "O195": 2.125, "O109": 2.127, "O91": 2.136}, "iao_charge": 1.56, "iao_charge_in_the_clean_stack": 1.57}, {"atom": "O50", "bonds_angstrom": {"Hf40": 2.009, "Hf34": 2.058, "Hf14": 2.277}, "bond_angles_degrees": [92.4, 108.8, 147.5], "iao_charge": -0.77, "iao_charge_in_the_clean_stack": -0.78}], "distances_across_the_defect_angstrom": {"Si131–Hf19": 3.55}, "new_bonds_angstrom": {"Hf14–O50": 2.28, "Hf39–O105": 2.67, "Si131–O209": 1.71}, "broken_bonds_angstrom": {"Hf10–O220": 2.95, "Hf11–O69": 3.14, "Hf20–O50": 2.97, "Hf28–O89": 2.99, "Hf35–O43": 2.98}, "largest_move_of_a_host_atom_angstrom": {"within 5 Å": 1.68, "beyond": 0.57}, "included_correction_for_periodic_images_eV": 0.28}], "passivated_in_HSE06": [{"charge": "+2", "net_spin_moment_mu_B": 0, "atoms": [{"atom": "H226", "bonds_angstrom": {"O46": 1.002}, "iao_charge": 0.39}, {"atom": "F227", "bonds_angstrom": {"Si131": 1.628, "Hf19": 2.297}, "bond_angles_degrees": [124.9], "iao_charge": -0.49}, {"atom": "Si131", "bonds_angstrom": {"O61": 1.58, "O76": 1.589, "O83": 1.616, "F227": 1.628}, "bond_angles_degrees": [100.0, 106.6, 109.9, 111.2, 113.3, 115.0], "iao_charge": 1.86, "iao_charge_in_the_clean_stack": 1.78}, {"atom": "Hf19", "bonds_angstrom": {"O43": 1.949, "O209": 1.955, "O100": 2.037, "O47": 2.071, "O198": 2.146, "F227": 2.297}, "iao_charge": 1.55, "iao_charge_in_the_clean_stack": 1.55}, {"atom": "Hf11", "bonds_angstrom": {"O181": 1.992, "O84": 2.046, "O194": 2.127, "O163": 2.149, "O204": 2.165, "O65": 2.183}, "iao_charge": 1.59, "iao_charge_in_the_clean_stack": 1.6}, {"atom": "O69", "bonds_angstrom": {"Hf20": 2.091, "Hf34": 2.117, "Hf8": 2.127}, "bond_angles_degrees": [98.0, 103.2, 114.5], "iao_charge": -0.79, "iao_charge_in_the_clean_stack": -0.83}, {"atom": "Hf20", "bonds_angstrom": {"O106": 2.07, "O69": 2.091, "O195": 2.117, "O109": 2.121, "O222": 2.131, "O91": 2.136}, "iao_charge": 1.57, "iao_charge_in_the_clean_stack": 1.57}, {"atom": "O50", "bonds_angstrom": {"Hf40": 1.982, "Hf34": 2.067, "Hf14": 2.349}, "bond_angles_degrees": [90.6, 107.0, 154.8], "iao_charge": -0.77, "iao_charge_in_the_clean_stack": -0.78}], "distances_across_the_defect_angstrom": {"Si131–Hf19": 3.49}, "new_bonds_angstrom": {"Hf14–O50": 2.35, "Hf19–F227": 2.3, "Hf39–O105": 2.67, "O46–H226": 1.0, "Si131–F227": 1.63}, "broken_bonds_angstrom": {"Hf11–O69": 3.14, "Hf20–O50": 2.96, "Hf28–O89": 2.98}, "largest_move_of_a_host_atom_angstrom": {"within 5 Å": 0.56, "beyond": 0.34}, "included_correction_for_periodic_images_eV": 0.32, "near_atoms_angstrom": {"F227": [-0.08, 0.18, 0.35], "Si131": [-0.66, 0.7, 1.78], "Hf19": [1.45, 1.31, -0.93], "O100": [0.68, 0.1, -2.37], "O209": [2.28, 1.39, 0.84], "O83": [-1.72, 1.8, 1.27], "O61": [-1.3, -0.56, 2.5], "O177": [0.88, -2.68, -0.9], "O193": [-2.02, 1.17, -1.9], "O76": [0.47, 1.4, 2.65], "O47": [0.12, 2.89, -1.11], "O91": [-1.98, -1.86, -1.63], "Hf8": [-1.24, -0.39, -2.91], "O198": [2.95, -0.19, -1.25], "O88": [0.68, -2.21, 2.49], "Si148": [2.07, 1.19, 2.41], "Hf25": [1.84, -1.76, -2.57], "Si122": [-0.55, -1.69, 3.43], "O48": [2.47, -0.25, 2.96], "O220": [-0.1, -2.07, -3.42], "O43": [2.52, 2.48, -2.07], "Hf40": [4.52, -1.38, -0.39], "O69": [-3.29, -0.64, -3.44], "Hf34": [-4.07, 1.03, -2.4], "Hf14": [3.82, 0.96, -2.89], "O163": [-0.94, 0.34, -4.8], "Hf20": [-3.78, -2.5, -2.61], "H226": [5.21, 0.69, 1.25], "O195": [-2.94, -4.23, -1.73], "O222": [-4.92, -2.63, -0.81], "O46": [5.49, -0.26, 1.38], "O50": [5.46, -0.28, -1.74], "O106": [-2.99, -3.52, -4.23], "Hf11": [-2.35, -0.08, -6.38], "O194": [-1.34, -1.95, -6.46], "O109": [5.49, -2.66, -3.81], "O181": [-2.77, 1.87, -6.4], "O84": [-4.38, -0.08, -6.22], "O204": [-0.63, 0.27, -7.65], "O65": [-2.99, -0.92, -8.29]}}, {"charge": "+1", "net_spin_moment_mu_B": 1, "atoms": [{"atom": "H226", "bonds_angstrom": {"O180": 0.996}, "iao_charge": 0.38}, {"atom": "F227", "bonds_angstrom": {"Si131": 1.626, "Hf19": 2.335}, "bond_angles_degrees": [125.0], "iao_charge": -0.49}, {"atom": "Si131", "bonds_angstrom": {"O61": 1.583, "O76": 1.586, "O83": 1.621, "F227": 1.626}, "bond_angles_degrees": [100.2, 107.6, 110.6, 110.6, 112.5, 114.6], "iao_charge": 1.86, "iao_charge_in_the_clean_stack": 1.78}, {"atom": "Hf19", "bonds_angstrom": {"O209": 1.936, "O43": 1.959, "O100": 2.023, "O47": 2.103, "O198": 2.216, "F227": 2.335}, "iao_charge": 1.56, "iao_charge_in_the_clean_stack": 1.55}, {"atom": "Hf34", "bonds_angstrom": {"O119": 2.019, "O50": 2.045, "O98": 2.061, "O193": 2.109, "O69": 2.224, "O180": 2.46, "O86": 2.5}, "iao_charge": 1.32, "iao_charge_in_the_clean_stack": 1.5}], "distances_across_the_defect_angstrom": {"Si131–Hf19": 3.53}, "new_bonds_angstrom": {"Hf19–F227": 2.33, "O44–Si136": 2.01, "Si131–F227": 1.63, "O180–H226": 1.0}, "largest_move_of_a_host_atom_angstrom": {"within 5 Å": 0.67, "beyond": 0.69}, "hirshfeld_spins": {"Hf34": 0.29, "Hf6": 0.24, "Hf23": 0.16}, "hyperfine_couplings_MHz": [{"atom": "Hf34", "isotope": "Hf-177", "isotropic": 37.2, "principal_values": [24.3, 29.1, 58.3]}, {"atom": "O180", "isotope": "O-17", "isotropic": -28.1, "principal_values": [-31.2, -26.6, -26.4]}, {"atom": "Hf6", "isotope": "Hf-177", "isotropic": -13.8, "principal_values": [-22.1, -18.3, -0.9]}, {"atom": "H226", "isotope": "H-1", "isotropic": 15.6, "principal_values": [13.3, 14.3, 19.1]}], "localised_orbitals": [{"eV": 3.33, "spin": "up", "filling": 1.0, "share_on_the_near_atoms": 0.36, "largest_shares": {"Hf34": 0.23, "Hf6": 0.18, "Hf23": 0.12, "O77": 0.08}}], "included_correction_for_periodic_images_eV": 0.1}, {"charge": "0", "net_spin_moment_mu_B": 0, "atoms": [{"atom": "H226", "bonds_angstrom": {"Si131": 1.444}, "iao_charge": -0.17}, {"atom": "F227", "bonds_angstrom": {"Hf19": 2.076, "Hf8": 2.149}, "bond_angles_degrees": [114.1], "iao_charge": -0.49}, {"atom": "Si131", "bonds_angstrom": {"H226": 1.444, "O61": 1.608, "O76": 1.616, "O83": 1.647}, "bond_angles_degrees": [106.6, 108.1, 109.2, 110.1, 111.1, 111.6], "iao_charge": 1.54, "iao_charge_in_the_clean_stack": 1.78}, {"atom": "Hf19", "bonds_angstrom": {"O209": 1.941, "O43": 1.972, "O47": 2.068, "F227": 2.076, "O198": 2.101, "O100": 2.356}, "iao_charge": 1.55, "iao_charge_in_the_clean_stack": 1.55}, {"atom": "Hf9", "bonds_angstrom": {"O56": 2.048, "O160": 2.056, "O184": 2.095, "O163": 2.144, "O100": 2.157, "O113": 2.271}, "iao_charge": 1.61, "iao_charge_in_the_clean_stack": 1.58}, {"atom": "O204", "bonds_angstrom": {"Hf12": 2.053, "Hf13": 2.063, "Hf11": 2.152}, "bond_angles_degrees": [91.5, 132.6, 133.8], "iao_charge": -0.77, "iao_charge_in_the_clean_stack": -0.78}, {"atom": "Hf11", "bonds_angstrom": {"O181": 1.999, "O84": 2.038, "O163": 2.075, "O194": 2.149, "O204": 2.152, "O65": 2.238}, "iao_charge": 1.59, "iao_charge_in_the_clean_stack": 1.6}, {"atom": "O69", "bonds_angstrom": {"Hf20": 2.076, "Hf34": 2.098, "Hf8": 2.153}, "bond_angles_degrees": [99.2, 104.3, 116.7], "iao_charge": -0.78, "iao_charge_in_the_clean_stack": -0.83}], "distances_across_the_defect_angstrom": {"Si131–Hf19": 3.6}, "new_bonds_angstrom": {"Hf8–F227": 2.15, "Hf9–O100": 2.16, "Hf14–O50": 2.28, "Hf19–F227": 2.08, "Hf39–O105": 2.42, "Si131–H226": 1.44}, "broken_bonds_angstrom": {"Hf9–O204": 3.1, "Hf11–O69": 3.2, "Hf20–O50": 3.09, "Hf28–O89": 3.09, "Hf35–O43": 2.96}, "largest_move_of_a_host_atom_angstrom": {"within 5 Å": 0.67, "beyond": 0.65}, "included_correction_for_periodic_images_eV": 0.0}, {"charge": "−1", "net_spin_moment_mu_B": 1, "atoms": [{"atom": "H226", "bonds_angstrom": {"Hf19": 1.991, "Hf8": 2.064, "Hf25": 2.101}, "bond_angles_degrees": [101.1, 101.9, 104.7], "iao_charge": -0.24}, {"atom": "F227", "bonds_angstrom": {"Si131": 1.595, "Hf19": 2.488}, "bond_angles_degrees": [125.2], "iao_charge": -0.5}, {"atom": "Si131", "bonds_angstrom": {"O61": 1.591, "O76": 1.591, "F227": 1.595, "O83": 1.619}, "bond_angles_degrees": [101.3, 105.9, 110.2, 111.9, 112.6, 114.5], "iao_charge": 1.86, "iao_charge_in_the_clean_stack": 1.78}, {"atom": "Hf19", "bonds_angstrom": {"O209": 1.989, "H226": 1.991, "O43": 2.05, "O47": 2.113, "O198": 2.213, "O100": 2.268, "F227": 2.488}, "iao_charge": 1.29, "iao_charge_in_the_clean_stack": 1.55}, {"atom": "Hf8", "bonds_angstrom": {"O193": 2.031, "H226": 2.064, "O163": 2.089, "O220": 2.098, "O91": 2.158, "O100": 2.262, "O69": 2.316}, "iao_charge": 1.29, "iao_charge_in_the_clean_stack": 1.52}], "distances_across_the_defect_angstrom": {"Si131–Hf19": 3.65}, "new_bonds_angstrom": {"Hf8–H226": 2.06, "Hf9–O100": 2.15, "Hf14–O100": 2.68, "Hf19–H226": 1.99, "Hf19–F227": 2.49, "Hf25–H226": 2.1, "Si131–F227": 1.59}, "largest_move_of_a_host_atom_angstrom": {"within 5 Å": 0.83, "beyond": 0.19}, "hirshfeld_spins": {"Hf19": 0.36, "Hf8": 0.31, "Hf25": 0.06}, "hyperfine_couplings_MHz": [{"atom": "Hf8", "isotope": "Hf-177", "isotropic": 174.0, "principal_values": [162.1, 171.1, 188.9]}, {"atom": "F227", "isotope": "F-19", "isotropic": 81.4, "principal_values": [69.4, 72.1, 102.6]}, {"atom": "Hf19", "isotope": "Hf-177", "isotropic": 69.0, "principal_values": [52.0, 60.8, 94.1]}, {"atom": "H226", "isotope": "H-1", "isotropic": -32.0, "principal_values": [-43.5, -38.4, -14.2]}], "localised_orbitals": [{"eV": 0.03, "spin": "up", "filling": 1.0, "share_on_the_near_atoms": 0.59, "largest_shares": {"H226": 0.24, "O100": 0.12, "O177": 0.08, "O160": 0.06}}, {"eV": 0.08, "spin": "down", "filling": 1.0, "share_on_the_near_atoms": 0.66, "largest_shares": {"H226": 0.28, "O100": 0.12, "O177": 0.09, "O160": 0.05}}, {"eV": 3.98, "spin": "up", "filling": 1.0, "share_on_the_near_atoms": 0.9, "largest_shares": {"Hf19": 0.27, "Hf8": 0.22, "H226": 0.13, "O193": 0.07}}], "included_correction_for_periodic_images_eV": -0.05}, {"charge": "−2", "net_spin_moment_mu_B": 0, "atoms": [{"atom": "H226", "bonds_angstrom": {"Hf8": 1.906, "Hf19": 1.926}, "bond_angles_degrees": [119.5], "iao_charge": -0.24}, {"atom": "F227", "bonds_angstrom": {"Hf19": 2.072, "Hf25": 2.153}, "bond_angles_degrees": [103.9], "iao_charge": -0.48}, {"atom": "Si131", "bonds_angstrom": {"O76": 1.674, "O61": 1.675, "O83": 1.701, "Hf19": 2.761}, "bond_angles_degrees": [100.8, 101.5, 104.2, 104.8, 104.8, 137.2], "iao_charge": 1.1, "iao_charge_in_the_clean_stack": 1.78}, {"atom": "Hf19", "bonds_angstrom": {"H226": 1.926, "O209": 1.999, "F227": 2.072, "O47": 2.135, "O43": 2.218, "O100": 2.297, "O198": 2.402, "Si131": 2.761}, "iao_charge": 1.27, "iao_charge_in_the_clean_stack": 1.55}], "distances_across_the_defect_angstrom": {"Si131–Hf19": 2.76}, "new_bonds_angstrom": {"Hf8–H226": 1.91, "Hf9–O100": 2.47, "Hf14–O100": 2.74, "Hf19–H226": 1.93, "Hf19–F227": 2.07, "Hf25–F227": 2.15}, "largest_move_of_a_host_atom_angstrom": {"within 5 Å": 0.61, "beyond": 0.15}, "localised_orbitals": [{"eV": 0.36, "spin": "both", "filling": 1.0, "share_on_the_near_atoms": 0.57, "largest_shares": {"H226": 0.22, "O193": 0.14, "O119": 0.13, "O43": 0.06}}, {"eV": 2.5, "spin": "both", "filling": 1.0, "share_on_the_near_atoms": 0.94, "largest_shares": {"Si131": 0.37, "Hf19": 0.13, "H226": 0.12, "O76": 0.07}}], "included_correction_for_periodic_images_eV": 0.15}], "hydrogen's_vibrations_in_r²SCAN": {"charge": "+2", "stretches_with_only_that_bond's_atoms_moving_per_cm": [{"bond": "O46–H226", "length_angstrom": 1.007, "with_H": {"harmonic": 2925, "anharmonic_fundamental": 2500}, "with_D": {"harmonic": 2129, "anharmonic_fundamental": 1911}}]}, "higher_forms_with_the_passivant": {"charge +2": {"r²SCAN": [{"eV_higher": 0.3, "net_spin_moment_mu_B": 0, "new_bonds_angstrom": {"Hf19–F227": 2.32, "O44–Si136": 2.05, "Si131–F227": 1.63, "O180–H226": 0.98}}, {"eV_higher": 0.36, "net_spin_moment_mu_B": 0, "new_bonds_angstrom": {"Hf19–F227": 2.34, "O49–H226": 0.98, "Si131–F227": 1.63}}, {"eV_higher": 0.81, "net_spin_moment_mu_B": 0, "new_bonds_angstrom": {"Hf8–F227": 2.21, "Hf9–O100": 2.39, "Hf14–O50": 2.24, "Hf19–F227": 2.07, "Hf39–O105": 2.41, "O49–H226": 0.99, "Si131–O209": 1.7}, "broken_bonds_angstrom": {"Hf9–O204": 3.05, "Hf11–O69": 3.21, "Hf20–O50": 3.14, "Hf28–O89": 3.12, "Hf35–O43": 3.11}}, {"eV_higher": 0.95, "net_spin_moment_mu_B": 0, "new_bonds_angstrom": {"Hf19–F227": 2.31, "O49–H226": 0.97, "Si125–O164": 1.82, "Si131–F227": 1.63}, "broken_bonds_angstrom": {"Hf28–O89": 2.85, "O49–Si125": 3.03}}]}, "charge +1": {"HSE06": [{"eV_higher": 0.19, "net_spin_moment_mu_B": 1, "new_bonds_angstrom": {"Hf19–F227": 2.34, "Si131–F227": 1.63}}], "r²SCAN": [{"eV_higher": 0.04, "net_spin_moment_mu_B": 1, "new_bonds_angstrom": {"Hf19–F227": 2.33, "Si131–F227": 1.63}}]}, "charge 0": {"r²SCAN": [{"eV_higher": 0.38, "net_spin_moment_mu_B": 0, "new_bonds_angstrom": {"Hf8–F227": 2.22, "Hf9–O100": 2.25, "Hf14–O50": 2.28, "Hf19–F227": 2.05, "Hf39–O105": 2.47, "Si131–H226": 1.45}, "broken_bonds_angstrom": {"Hf9–O204": 3.06, "Hf11–O69": 3.12, "Hf20–O50": 3.04, "Hf28–O89": 3.07, "Hf35–O43": 2.96}}, {"eV_higher": 0.48, "net_spin_moment_mu_B": 0, "new_bonds_angstrom": {"Hf8–H226": 2.01, "Hf9–O100": 2.09, "Hf14–O50": 2.28, "Hf19–H226": 2.02, "Hf19–F227": 2.36, "Hf25–H226": 2.4, "Hf39–O105": 2.45, "Si131–F227": 1.61}, "broken_bonds_angstrom": {"Hf9–O204": 3.1, "Hf10–O220": 2.92, "Hf11–O69": 3.26, "Hf20–O50": 3.12, "Hf28–O89": 3.05, "Hf35–O43": 3.05}}, {"eV_higher": 1.15, "net_spin_moment_mu_B": 0, "new_bonds_angstrom": {"Hf8–F227": 2.17, "Hf9–O100": 2.16, "Hf14–O50": 2.25, "Hf19–F227": 2.07, "Hf25–F227": 2.67, "Hf39–O105": 2.38, "O209–H226": 0.98}, "broken_bonds_angstrom": {"Hf9–O204": 3.13, "Hf11–O69": 3.27, "Hf20–O50": 3.15, "Hf28–O89": 3.11, "Hf35–O43": 3.16}}, {"eV_higher": 3.35, "net_spin_moment_mu_B": 0, "new_bonds_angstrom": {"Hf19–F227": 2.35, "Hf23–O191": 2.76, "O44–Si136": 1.99, "Si131–F227": 1.63, "O180–H226": 1.0}}]}, "charge −1": {"HSE06": [{"eV_higher": 0.1, "net_spin_moment_mu_B": 1, "new_bonds_angstrom": {"Hf8–F227": 2.3, "Hf9–O100": 2.23, "Hf14–O100": 2.69, "Hf19–F227": 2.15, "Hf25–F227": 2.26, "Si131–H226": 1.45}}], "r²SCAN": [{"eV_higher": 0.03, "net_spin_moment_mu_B": 1, "new_bonds_angstrom": {"Hf8–F227": 2.3, "Hf9–O100": 2.23, "Hf14–O100": 2.68, "Hf19–F227": 2.15, "Hf25–F227": 2.26, "Si131–H226": 1.45}}, {"eV_higher": 0.87, "net_spin_moment_mu_B": 1, "new_bonds_angstrom": {"Hf8–F227": 2.14, "Hf9–O100": 2.39, "Hf19–H226": 1.92, "Hf19–F227": 2.14, "Hf25–H226": 1.98}}]}, "charge −2": {"r²SCAN": [{"eV_higher": 0.32, "net_spin_moment_mu_B": 0, "new_bonds_angstrom": {"Hf8–F227": 2.12, "Hf9–O100": 2.09, "Hf19–H226": 1.93, "Hf19–F227": 2.16, "Hf25–F227": 2.47}, "broken_bonds_angstrom": {"Hf9–O204": 2.94}}, {"eV_higher": 0.41, "net_spin_moment_mu_B": 0, "new_bonds_angstrom": {"Hf8–F227": 2.02, "Hf9–O100": 2.39, "Hf19–H226": 1.9, "Hf19–F227": 2.2, "Hf25–H226": 2.0}, "broken_bonds_angstrom": {"Hf35–O43": 2.95}}, {"eV_higher": 0.86, "net_spin_moment_mu_B": 0, "new_bonds_angstrom": {"Hf8–H226": 2.0, "Hf9–O100": 2.2, "Hf14–O100": 2.54, "Hf19–H226": 2.01, "Hf25–H226": 2.09, "Si131–F227": 1.58}}]}}, "run_times": ["r²SCAN relaxation in our DFT code, 45 runs (224 to 226 atoms): 96 to 979 s each on 16 vCPUs (AMD EPYC, AMD EPYC 9755, Intel Xeon, Intel Xeon 6975P-C, Intel Xeon Platinum 8488C).", "search of the defect's forms with the learned potential PET-MAD, 4 runs (224 to 226 atoms): 320 to 512 s each on 16 vCPUs (AMD EPYC, Intel Xeon).", "r²SCAN single point with a search for lower states in our DFT code, 10 runs (224 to 226 atoms): 202 to 967 s each on 16 vCPUs (AMD EPYC, AMD EPYC 9755, Intel Xeon).", "r²SCAN rough single points on the proposed forms in our DFT code, 6 runs (224 to 226 atoms): 49 to 277 s each on 16 vCPUs (AMD EPYC, Intel Xeon).", "relaxations with a learned potential, and not DFT, 16 runs (224 to 226 atoms): 7 to 19 s each on one shared H100.", "HSE06 relaxation in our DFT code, 7 runs (224 to 226 atoms): 401 to 1,566 s each on 16 vCPUs (AMD EPYC, Intel Xeon).", "HSE06 single point with a search for lower states in our DFT code (225 atoms): 48 s on one H200.", "HSE06 relaxation in our DFT code, 5 runs (224 to 226 atoms): 773 to 945 s each on 32 vCPUs (AMD EPYC).", "HSE06 relaxation in our DFT code (224 atoms): 73 s on one H200.", "HSE06 single point with a search for lower states in our DFT code, 8 runs (224 to 226 atoms): 896 to 2,327 s each on 32 vCPUs (AMD EPYC, Intel Xeon).", "HISS single point with a search for lower states in our DFT code, 4 runs (224 to 225 atoms): 58 to 81 s each on one H200.", "TASK single point with a search for lower states in our DFT code, 9 runs (224 to 226 atoms): 191 to 963 s each on 16 vCPUs (AMD EPYC, Intel Xeon, Intel Xeon 6975P-C).", "HISS single point with a search for lower states in our DFT code, 5 runs (226 atoms): 930 to 1,535 s each on 32 vCPUs (AMD EPYC, Intel Xeon).", "r²SCAN displacements of hydrogen in our DFT code (226 atoms): 314 s on 16 vCPUs (AMD EPYC)."]}